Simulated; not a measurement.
{"formula": "Ti2RhSn", "space_group": "P4/mmm", "property": "magnetic ground state among collinear orders", "method": {"name": "r²SCAN", "program": "dft", "known_error": "On metals with no moment on V to Ni or in an f shell in our tests, it told rightly whether a magnet has a net moment or is an antiferromagnet in 4 of 7, gave moments to 7 of 18 that have no magnetic order, and made weak magnets' moments several times too large. Its competing phases and elements may have used any of our builds. Put on one zero, their energies agreed within 0.13 meV per atom in nine of ten, but about one magnetic run in fifty ended in another state."}, "notes": ["The moments are spins alone, and a site's is that within a sphere whose radius is about 0.4 of its atom's shortest bond.", "The values with spin–orbit coupling rest on a further run, with no atom moved and the spins started along c. All the others leave it out.", "r²SCAN can give a metal moments that are too large, or that the real one lacks, and can choose the wrong order."], "caution": "Some of these results are doubtful; see the notes after them.", "values": {"magnetic_order": "antiferromagnetic", "kind_of_order_is_decided_in_this_method": true, "net_moment_μB_per_formula_unit": 0.0, "site_moments_μB": {"Ti": [0.68, -0.68]}, "with_spin_orbit": {"sizes_of_spin_moments_μB": {"Ti": 0.68}}, "without_it_on_the_same_k_points": {"sizes_of_spin_moments_μB": {"Ti": 0.69}}, "list_of_orders": [{"order": "the ground state's order (spins opposed in none of the Ti–Ti pairs at 2.83 Å and all at 4.18 Å)", "energy_meV_per_magnetic_atom": -6.8}, {"order": "spins opposed in none of the Ti–Ti pairs at 2.83 Å and half at 4.18 Å", "energy_meV_per_magnetic_atom": -3.6}, {"order": "parallel spins", "energy_meV_per_magnetic_atom": 0}, {"order": "spins opposed in 1/4 of the Ti–Ti pairs at 2.83 Å and half at 4.18 Å", "energy_meV_per_magnetic_atom": 2.1}]}, "structure": {"cell": {"a": 4.004, "c": 4.175}, "sites": [["Ti", "2e", 0, 0.5, 0.5], ["Rh", "1a", 0, 0, 0], ["Sn", "1c", 0.5, 0.5, 0]], "relaxed_in": "r²SCAN", "starting_structure": "a calculated one from the Alexandria database"}, "ground_state": {"method": "r²SCAN", "program": "dft", "energy_above_hull_meV_per_atom": 81}, "notes_on_the_results": {"notes": ["By their coarse meshes of k-points, the list's energies can be several meV off.", "Spins are parallel out to 4.00 Å, and opposed in all of the Ti–Ti pairs at 4.18 Å and in all at 5.04 Å. The spins form alternating (001) layers, 4.2 Å apart.", "This is the lowest state found from 12 collinear starts. The list's distances and energies, per Ti, are from rougher runs with fewer k-points, on the structure relaxed from parallel spins. With the full k-points, and relaxed only where that promised a gain, this state lies 5.6 meV per Ti below parallel spins. Relaxing this order promised next to no gain, so its structure is the one to which the parallel start relaxed. The list leaves out further states, from +9.8 up."]}}